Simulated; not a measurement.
{"formula": "K2ZnSi4O10", "space_group": "P2_12_12_1", "property": "relaxed structure and formation energy", "method": {"name": "r²SCAN", "program": "dft", "known_error": "On oxides and halides in our tests, it missed measured formation enthalpies by 0.07 eV per atom and volumes by 1% on average. Its competing phases and elements may have used any of our builds. Put on one zero, their energies agreed within 0.13 meV per atom in nine of ten, but about one magnetic run in fifty ended in another state."}, "notes": ["A learned potential took the relaxation's first steps, and DFT finished it. No distortion of lower symmetry was looked for, except any that an order of spins or orbitals brings, so the crystal may be unstable against one.", "The hull is built from a list of measured and predicted phases of these elements, in the same method. Most of those were relaxed by a learned potential and then loosely by DFT, which in a few left the potential's cell as it was.", "A label such as K1 counts that element's sites, in the structure's order.", "The formation energy is relative to bcc K, hcp Zn, diamond Si and O₂ molecules.", "Our list of phases has no other structure of this formula, so none was compared.", "The gap in r²SCAN is typically 20 to 30% too narrow, by our tests."], "structure": {"cell": {"a": 7.066, "b": 10.053, "c": 14.055}, "sites": [["K", "4a", 0.0142, 0.1742, 0.1], ["K", "4a", 0.233, 0.4032, 0.62], ["Zn", "4a", 0.0174, 0.1951, 0.8557], ["Si", "4a", 0.0319, 0.9833, 0.5796], ["Si", "4a", 0.1738, 0.9005, 0.2285], ["Si", "4a", 0.2348, 0.0598, 0.402], ["Si", "4a", 0.2369, 0.3437, 0.3196], ["O", "4a", 0.0086, 0.3605, 0.3363], ["O", "4a", 0.0256, 0.831, 0.5501], ["O", "4a", 0.0821, 0.0792, 0.4886], ["O", "4a", 0.0911, 0.0338, 0.9273], ["O", "4a", 0.1051, 0.0021, 0.3133], ["O", "4a", 0.1729, 0.5331, 0.8808], ["O", "4a", 0.1918, 0.0082, 0.6609], ["O", "4a", 0.1923, 0.7919, 0.8729], ["O", "4a", 0.2161, 0.6525, 0.7092], ["O", "4a", 0.2272, 0.2299, 0.7688]], "relaxed_in": "r²SCAN", "before_relaxation": {"source": "a measured one from the Crystallography Open Database", "space_group": "P2_12_12_1", "cell": {"a": 7.067, "b": 10.067, "c": 14.047}, "sites": [["K", "4a", 0.0102, 0.1739, 0.1002], ["K", "4a", 0.2315, 0.3977, 0.6178], ["Zn", "4a", 0.0166, 0.1934, 0.8545], ["Si", "4a", 0.031, 0.9825, 0.5785], ["Si", "4a", 0.1741, 0.9027, 0.2267], ["Si", "4a", 0.2336, 0.0599, 0.4009], ["Si", "4a", 0.2358, 0.3457, 0.3209], ["O", "4a", 0.009, 0.3648, 0.3371], ["O", "4a", 0.0263, 0.8289, 0.551], ["O", "4a", 0.078, 0.0753, 0.4868], ["O", "4a", 0.0919, 0.0318, 0.9259], ["O", "4a", 0.1074, 0.0038, 0.3102], ["O", "4a", 0.1715, 0.5333, 0.8821], ["O", "4a", 0.1905, 0.006, 0.6584], ["O", "4a", 0.1955, 0.7908, 0.8757], ["O", "4a", 0.2167, 0.6548, 0.7112], ["O", "4a", 0.2279, 0.2267, 0.7673]]}}, "values": {"formation_energy_eV_per_atom": -2.751, "energy_above_hull_meV_per_atom": 0, "cohesive_energy_eV_per_atom": 5.71, "band_gap_eV": 4.97, "gap_is_direct": true, "least_direct_gap_eV": 4.97, "density_g_per_cm3": 2.77, "volume_Å3_per_atom": 14.68, "magnetic_order": "none", "dimensions_of_bonding": 3, "is_polar": false, "nearest_neighbours_Å": {"Si–O": 1.59, "Zn–O": 1.93, "K–O": 2.65}, "neighbours": {"K1": "8 O at 2.65 to 3.33 Å [2 more O at 3.52 to 3.61 Å]", "K2": "8 O at 2.72 to 3.49 Å, 1 Zn at 3.44 Å and 3 Si (1 at 3.48, 1 at 3.55 and 1 at 3.58 Å) [2 more O at 3.89 to 3.91 Å]", "Zn": "4 O (2 at 1.93, 1 at 1.95 and 1 at 1.98 Å) [ZnO₄ tetrahedron, angles 105 to 115°]", "Si1, Si2, Si3 and Si4": "4 O at 1.59 to 1.65 Å [SiO₄ tetrahedron, angles 103 to 115°]", "O1 and O6": "2 Si at 1.63 to 1.64 Å (136 to 139° apart) and 2 K at 3.20 to 3.49 Å", "O2": "1 Si at 1.59 Å, 1 Zn at 1.93 Å (Si–O–Zn 121°) and 2 K at 2.65 and 3.33 Å", "O3, O5 and O8": "2 Si at 1.63 to 1.65 Å (127 to 141° apart) and 1 K at 2.91 to 3.21 Å", "O4, O9 and O10": "1 Si at 1.59 Å, 1 Zn at 1.93 to 1.98 Å (Si–O–Zn 114 to 129°) and 2 K at 2.72 to 3.00 Å", "O7": "2 Si at 1.63 Å (155° apart) and 1 K at 2.90 Å"}, "shortest_distances_of_other_pairs_Å": {"Si–Si": 2.95, "Zn–Si": 2.98}, "lowest_mixture_of_other_formulas": [{"formula": "K2ZnSi3O8", "space_group": "P2_1", "share_of_atoms": 0.824, "formation_energy_eV_per_atom": -2.685, "structure_is_by_analogy": true}, {"formula": "SiO2", "space_group": "P3_221", "share_of_atoms": 0.176, "formation_energy_eV_per_atom": -3.021, "structure_is_from": "the Materials Project"}], "energy_above_that_mixture_meV_per_atom": -7}, "measured": ["Measured at an unlisted temperature: a = 7.067 Å, b = 10.067 Å and c = 14.047 Å (Kohara and Kawahara, Acta Crystallographica C, 1990; COD 9007803). The relaxed volume is 0.1% smaller. In the measured cell, the relaxed fractional coordinates put every atom within 0.07 Å of its measured place.", "Measured: volume 14.70 Å³/atom (diffraction)."], "notes_on_the_results": {"notes": ["Through its 4 O, Zn shares corners with 4 Si. Through its 4 O, each Si shares corners with 1 Zn and 3 Si (Si–O–Si 127 to 155°). That count leaves out K.", "The relaxed crystal is itself among the listed phases, one from the Materials Project, and the Materials Project or the COD lists a sample in its space group.", "No moments survive from a start with parallel spins.", "The band gap is direct, at Γ. The valence bands are as high at the zone-boundary point k = (0.5, 0, 0.5), to within 0.01 eV. Here k is in the reciprocal axes of the conventional cell."]}, "run_times": {"relaxation_and_ground_state": ["The learned potential PET-MAD, first guess at the structure, which DFT may not use (68 atoms): 27 s on 4 vCPUs (AMD EPYC).", "r²SCAN single point, 2 runs (68 atoms): 23 s (12 k-points, spin-polarised) and 36 s (54 k-points) on 16 vCPUs (AMD EPYC).", "r²SCAN relaxation (68 atoms, 12 k-points, 6 steps): 31 s on 16 vCPUs (AMD EPYC).", "r²SCAN single point with band energies, 2 runs (68 atoms, 12 k-points): 28 s (bands at 15 k-points) and 39 s (bands at 27 k-points) on 16 vCPUs (AMD EPYC).", "Together these used 44 vCPU-minutes."]}}